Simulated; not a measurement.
{"formula": "Ni2FeTe3", "space_group": "P2_1/m", "property": "plasma frequency and Fermi velocity", "method": {"name": "r²SCAN+rVV10", "program": "The DFT code and BoltzTraP2 26.3.1", "known_error": "In our tests on 28 metals, its plasma frequencies missed the measured ones by 13% in the median and were mostly too high, most of all in the magnets Fe and FeSn, at 1.7 and 2.6 times the measured."}, "notes": ["BoltzTraP2 interpolated the bands from 1660 irreducible k-points. The sums over the Fermi surface are at 300 K, without spin–orbit coupling. The plasma frequency is Drude's, unscreened. All electrons are taken to have one mean free path λ, which isn't calculated. Correlations that make electrons heavier are left out.", "These are the figures of the magnetic order that is given, and can change much with that order.", "The remaining notes are on the crystal's structure and ground state.", "r²SCAN+rVV10 can give a metal moments that are too large, or that the real one lacks, and can choose the wrong order."], "structure": {"cell": {"a": 7.379, "b": 3.683, "c": 9.783, "beta": 106.97}, "sites": [["Ni", "2e", 0.0409, 0.25, 0.4277], ["Ni", "2e", 0.604, 0.25, 0.0934], ["Fe", "2e", 0.2071, 0.25, 0.7068], ["Te", "2e", 0.5729, 0.25, 0.8308], ["Te", "2e", 0.7264, 0.25, 0.4929], ["Te", "2e", 0.9553, 0.25, 0.1641]], "relaxed_in": "r²SCAN+rVV10", "starting_structure": "a calculated one from the Alexandria database"}, "values": {"plasma_frequency_eV": 2.61, "rms_fermi_velocity_1e5_m_per_s": 3.19, "resistivity_times_mean_free_path_1e-16_ohm_m2": 24.8, "lowest_plasma_frequency_eV": 1.74, "highest_plasma_frequency_eV": 3.48, "resistivity_times_mean_free_path_along_best_axis_1e-16_ohm_m2": 14.9, "resistivity_times_mean_free_path_along_worst_axis_1e-16_ohm_m2": 50.9, "spin_polarisation_of_current_percent": 54}, "ground_state": {"method": "r²SCAN+rVV10", "program": "dft", "energy_above_hull_meV_per_atom": 54, "magnetic_order": "ferromagnetic"}, "notes_on_the_results": {"notes": ["The plasma frequency is 3.48 eV along b, 2.32 at 13° from [101] and 1.74 at 4° from [10−1], with a root mean square of 2.61.", "The resistivity times λ is 14.9 × 10⁻¹⁶ Ω m² along b, 29.3 at 10° from [101] and 50.9 at 6° from [10−1], with a harmonic mean of 24.8.", "The mean plasma frequency is 2.29 eV for the majority spin and 1.25 eV for the minority spin, which add in squares. In these sums the two spins have 0.37 and 0.18 states per eV and atom, with root-mean-square velocities of 3.40 and 2.68 × 10⁵ m/s. With one relaxation time, the current's spin polarisation is 54%, in favour of the majority spin."]}, "run_times": {"this_property": ["r²SCAN+rVV10 single point with band energies, 11 runs (12 atoms, 336 k-points, spin-polarised): from 38 s (bands at 84 k-points) to 71 s (bands at 320 k-points) on 16 vCPUs (AMD EPYC), summing to 11 min.", "BoltzTraP2, band interpolation and Boltzmann transport, 4 runs (12 atoms, 18 bands): from 3 s (84 irreducible k-points) to 17 s (1,660 irreducible k-points) on 4 vCPUs (AMD EPYC), summing to 29 s.", "Together these used 2.9 vCPU-hours."]}}